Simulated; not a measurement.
{"material": "P6₃/mcm Sc₅Ge₃(0001) on P6₃/mmc Nb₄AlC₃(0001)", "family": "joints between two conductors", "design": {"substrate": "Nb4AlC3", "film": "Sc5Ge3", "fit": 1}, "method": "One abrupt interface between two stoichiometric slabs in vacuum, at 0 K, with the film strained to the substrate. Indices are on the axes of each space group's standard setting. Each crystal was relaxed beforehand in r²SCAN+rVV10 in VASP. The learned potential PET-MAD ranked its faces and endings, and with D3 chose the arrangement, and but for magnetic metals and some other magnets set the film's thinning and inner displacements and each slab's far face, which DFT holds as they are. r²SCAN+rVV10 in our DFT code (PAW, 480 eV, dipole correction) relaxed up to 6 Å on each side of the interface, and the same atoms of each slab alone, for up to three pairs of endings. The values are those of the pair with the highest work of separation less the cost of its two cuts, which is the potential's less what the bare slabs gain in DFT.", "check_against_measurements": {"summary": "The works were compared with published values for 30 pairs. The 6 pairs of solid elements, whose values rest on estimated surface energies, were 0.27 J/m² off (root mean square), but the 24 of a metal on a carbide, nitride or boride, mostly measured as liquid drops and then raised by 28% (the median by which the solid metals' calculated surface energies exceed their liquids' measured surface tensions), were 1.3 J/m² too high on average, and their differences hardly beat predicting none (1.15 against 1.26 J/m²). The work functions of 41 faces, nearly all of elements, were 0.31 eV off, and 0.11 eV too low on average. Works between other compounds, and the distance, are unchecked. About a fifth of the library was added after this comparison: most of its magnets, ordered alloys and semimetals, every crystal of over 24 atoms, and those with Pr, Nd or a noble gas.", "properties": {"work of separation": {"bar": "missed, with an error in a change of 1.18 J/m², against a bar of 0.45 and 1.44 for predicting no change", "least_change_taken_as_resolved": "1.45 J/m²"}, "contact potential": {"bar": "missed, with an error in a change of 0.41 eV, against a bar of 0.30 and 0.82 for predicting no change", "least_change_taken_as_resolved": "0.45 eV"}}}, "warnings": ["Nothing tests how far the two crystals would react in time, or whether this interface could be grown. Other faces, endings or oxygen contents can give very different values."], "substrate": {"formula": "Nb4AlC3", "space_group": "P6_3/mmc", "lattice_lengths_A": [3.135, 3.135, 24.262], "face": "(0001)", "cells_in_the_ending": 1, "outer_planes_before_relaxing": "Nb, C at 1.2 Å, Nb at 2.5 Å", "on_the_relaxed_bare_face": "each element's outermost atom lies at a depth of 0.0 Å for Nb, 1.1 Å for C and 9.8 Å for Al", "bare_work_function_eV": 4.6}, "film": {"formula": "Sc5Ge3", "space_group": "P6_3/mcm", "lattice_lengths_A": [7.926, 7.926, 5.889], "face": "(0001)", "cells_in_the_ending": 1, "outer_planes_before_relaxing": "Sc₃Ge₃, Sc₂ at 1.5 Å, Sc₃Ge₃ at 2.9 Å", "on_the_relaxed_bare_face": "each element's outermost atom lies at a depth of 0.0 Å for Ge and 0.1 Å for Sc", "note": "The lattice lengths are the unstrained crystal's, and the bare levels the strained film's.", "bare_work_function_eV": 4.27}, "fit": "1 cell of Sc₅Ge₃(0001) on 7 of Nb₄AlC₃(0001), with [2-1-10] along [5-4-10], in 59.6 Å² and 88 atoms; the film is strained by +4.7% and +4.7% in the plane and −2.1% along its normal", "values": {"work_of_separation_J_per_m2": 3.41, "shortest_distance_across_A": 2.72, "contact_potential_eV": -0.33}, "standard_errors": {}, "definitions": {"work_of_separation_J_per_m2": "The energy to part the interface into two relaxed slabs, with the film still strained.", "shortest_distance_across_A": "The shortest distance between an atom of the substrate and one of the film.", "contact_potential_eV": "The film's work function less the substrate's, on the bare faces that join."}, "search": ["the learned potential PET-MAD, with D3's dispersion, relaxed 128 placings of 6 pairs of endings, and has a work of separation of 3.74 J/m² for this one", "Nb₄AlC₃ ends, before relaxing and in one cell of its face, in Nb, C at 1.2 Å, Nb at 2.5 Å", "Sc₅Ge₃ ends, before relaxing and in one cell of its face, in Sc₃Ge₃, Sc₂ at 1.5 Å, Sc₃Ge₃ at 2.9 Å"], "other_endings": ["in the same DFT with Nb₄AlC₃ ending in Al, Nb at 2.3 Å and Sc₅Ge₃ ending in Sc₂, Sc₃Ge₃ at 1.5 Å, Sc₂ at 2.9 Å, which ranks 0.26 J/m² behind: contact potential −1.87 eV and work of separation 3.13 J/m², with a bare work function of 4.28 eV for Nb₄AlC₃, a bare work function of 2.41 eV for Sc₅Ge₃ and Ge–Al nearest across (its joined cell's furthest atom, of Al, moved 2.00 Å; less sure, for a rearranged joined cell)", "in the same DFT with Sc₅Ge₃ ending in Sc, Sc₃Ge₃ at 1.5 Å, Sc₂ at 2.9 Å (the cut goes through a plane of Sc₂, and leaves it partly filled, with Sc), which ranks 0.55 J/m² behind: contact potential −1.69 eV and work of separation 2.85 J/m², with a bare work function of 2.91 eV for Sc₅Ge₃ and Sc–Nb nearest across (its joined cell's furthest atom, of Sc, moved 0.75 Å)"], "bonding": "shortest distance across 2.72 Å (Ge–Nb, the film's atom first); contacts within 1.17 times their covalent radii and 0.7 Å of both atoms' shortest: Ge–Nb 15.1 per nm² at 2.72–3.28 Å, Sc–Nb 16.8 per nm² at 3.00–3.50 Å", "structure": {"cell_A": [[-1.568, 8.146, 0.0], [-6.271, -5.43, 0.0], [0.0, 0.0, 35.84]], "symbols": "Al Nb C Nb C Nb C Nb Al Nb C Nb C Nb C Nb Al Nb C Nb C Nb C Nb Al Nb C Nb C Nb C Nb Al Nb C Nb C Nb C Nb Al Nb C Nb C Nb C Nb Al Nb C Nb C Nb C Nb Sc Sc Sc Sc Sc Ge Ge Ge Sc Sc Sc Sc Sc Ge Ge Ge Sc Sc Sc Sc Sc Ge Ge Ge Sc Sc Sc Sc Sc Ge Ge Ge", "substrate_atoms": 56, "positions_from_the_learned_potential_A": [[-3.13, -1.81, 6.96], [-4.71, -2.71, 9.17], [-4.7, -0.91, 10.34], [-3.14, -1.81, 11.64], [-4.71, -2.72, 12.97], [-4.71, -0.9, 14.28], [-3.14, -1.81, 15.59], [-4.73, -2.7, 16.79], [-4.7, 0.9, 6.96], [-6.27, 0.0, 9.17], [-6.27, 1.81, 10.34], [-4.71, 0.91, 11.64], [-6.27, 0.01, 12.97], [-6.3, 1.83, 14.32], [-4.7, 0.9, 15.6], [-6.25, 0.02, 16.79], [-1.56, 0.9, 6.96], [-3.14, 0.0, 9.17], [-3.14, 1.81, 10.34], [-1.57, 0.91, 11.64], [-3.13, -0.01, 12.97], [-3.12, 1.8, 14.29], [-1.54, 0.87, 15.68], [-3.14, -0.03, 16.79], [-3.13, 3.62, 6.96], [-4.71, 2.72, 9.17], [-4.7, 4.53, 10.34], [-3.14, 3.62, 11.64], [-4.7, 2.71, 12.98], [-4.73, 4.52, 14.29], [-3.14, 3.62, 15.56], [-4.69, 2.71, 16.74], [-6.27, 3.62, 6.96], [-0.0, 0.0, 9.17], [-6.27, -3.62, 10.34], [-6.27, 3.62, 11.64], [-0.0, 0.0, 12.97], [-6.27, -3.65, 14.32], [-6.32, 3.61, 15.68], [-0.0, 0.0, 17.09], [-6.27, -1.81, 6.96], [-1.57, 2.72, 9.17], [-1.57, 4.53, 10.34], [-6.27, -1.81, 11.64], [-1.56, 2.72, 12.98], [-1.56, 4.55, 14.29], [-6.28, -1.8, 15.6], [-1.58, 2.73, 16.74], [-1.56, 6.33, 6.96], [-3.14, 5.43, 9.17], [-1.57, -0.91, 10.34], [-1.57, 6.34, 11.64], [-3.14, 5.43, 12.98], [-1.54, -0.88, 14.32], [-1.56, 6.38, 15.68], [-3.15, 5.42, 16.73], [-0.0, 0.0, 28.88], [-4.71, -0.91, 28.88], [-3.53, 5.64, 27.34], [-1.19, 2.94, 27.34], [-4.7, 2.26, 27.34], [-2.52, 0.4, 27.69], [-4.67, -3.46, 27.69], [-6.93, 0.33, 27.69], [-4.71, -0.91, 26.09], [-1.57, 8.14, 26.09], [-2.76, 1.6, 24.64], [-5.08, 4.28, 24.64], [-1.59, 4.96, 24.64], [-2.18, -1.39, 24.66], [-6.39, -2.87, 24.66], [-5.56, 1.52, 24.66], [-1.58, 8.14, 23.25], [-4.71, -0.91, 23.17], [-3.54, 5.66, 21.85], [-1.17, 2.93, 21.85], [-4.72, 2.25, 21.85], [-2.54, 0.46, 21.84], [-4.6, -3.48, 21.84], [-6.98, 0.28, 21.84], [-4.71, -0.91, 19.98], [-0.01, -0.01, 20.38], [-2.81, 1.68, 19.25], [-4.99, 4.3, 19.24], [-1.63, 4.87, 19.24], [-2.07, -1.3, 18.99], [-6.36, -3.01, 18.99], [-5.69, 1.57, 18.99]], "relaxed_positions_A": [[-3.13, -1.81, 6.96], [-4.71, -2.71, 9.17], [-4.7, -0.91, 10.34], [-3.14, -1.81, 11.64], [-4.71, -2.72, 12.96], [-4.7, -0.9, 14.3], [-3.14, -1.81, 15.6], [-4.73, -2.7, 16.77], [-4.7, 0.9, 6.96], [-6.27, 0.0, 9.17], [-6.27, 1.81, 10.34], [-4.71, 0.91, 11.64], [-6.27, 0.01, 12.96], [-6.28, 1.82, 14.32], [-4.7, 0.9, 15.59], [-6.24, 0.02, 16.78], [-1.56, 0.9, 6.96], [-3.14, 0.0, 9.17], [-3.14, 1.81, 10.34], [-1.57, 0.91, 11.64], [-3.13, -0.01, 12.96], [-3.14, 1.81, 14.31], [-1.56, 0.89, 15.64], [-3.13, -0.04, 16.78], [-3.13, 3.62, 6.96], [-4.71, 2.72, 9.17], [-4.7, 4.53, 10.34], [-3.14, 3.62, 11.64], [-4.7, 2.71, 12.97], [-4.7, 4.54, 14.31], [-3.13, 3.62, 15.57], [-4.67, 2.7, 16.74], [-6.27, 3.62, 6.96], [-0.0, 0.0, 9.17], [-6.27, -3.62, 10.34], [-6.27, 3.62, 11.64], [-0.0, -0.0, 12.98], [-6.27, -3.63, 14.32], [-6.29, 3.62, 15.64], [0.0, 0.01, 16.91], [-6.27, -1.81, 6.96], [-1.57, 2.72, 9.17], [-1.57, 4.53, 10.34], [-6.27, -1.81, 11.64], [-1.56, 2.72, 12.97], [-1.56, 4.53, 14.3], [-6.26, -1.8, 15.59], [-1.57, 2.74, 16.74], [-1.56, 6.33, 6.96], [-3.14, 5.43, 9.17], [-1.57, -0.91, 10.34], [-1.57, 6.34, 11.64], [-3.14, 5.43, 12.97], [-1.56, -0.9, 14.32], [-1.56, 6.35, 15.65], [-3.16, 5.41, 16.74], [0.01, 0.01, 28.97], [-4.7, -0.9, 28.96], [-3.52, 5.65, 27.42], [-1.18, 2.95, 27.42], [-4.69, 2.27, 27.42], [-2.51, 0.4, 27.77], [-4.66, -3.45, 27.77], [-6.92, 0.34, 27.77], [-4.7, -0.9, 26.18], [-1.56, 8.15, 26.18], [-2.75, 1.61, 24.72], [-5.07, 4.29, 24.72], [-1.58, 4.97, 24.72], [-2.17, -1.38, 24.74], [-6.38, -2.86, 24.74], [-5.55, 1.53, 24.74], [-1.56, 8.14, 23.33], [-4.69, -0.9, 23.24], [-3.53, 5.67, 21.89], [-1.14, 2.95, 21.89], [-4.69, 2.25, 21.9], [-2.51, 0.46, 21.89], [-4.6, -3.49, 21.9], [-6.97, 0.3, 21.9], [-4.69, -0.91, 20.05], [0.01, -0.01, 20.41], [-2.76, 1.69, 19.29], [-4.99, 4.28, 19.28], [-1.64, 4.9, 19.28], [-2.08, -1.34, 19.04], [-6.38, -2.95, 19.02], [-5.61, 1.57, 19.02]], "largest_force_eV_per_A": 0.031}, "run_times": ["structure search with the learned potential PET-MAD and D3 (88 atoms): 240 s on 16 vCPUs (AMD EPYC).", "r²SCAN+rVV10 relaxation of a slab in our DFT code, 8 runs (32 to 88 atoms): 24 to 197 s each on 16 vCPUs (AMD EPYC, Intel Xeon).", "r²SCAN+rVV10 single point of a slab in our DFT code, 8 runs (32 to 88 atoms): 52 to 482 s each on 16 vCPUs (AMD EPYC, Intel Xeon)."]}